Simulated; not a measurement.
{"formula": "PtGe13Si17P", "space_group": "Pm", "property": "Bader charges", "method": {"name": "r²SCAN, with Bader's analysis of the density", "program": "our DFT code", "known_error": "In our tests on over 100 crystals, our DFT code's and VASP's mean charges of an element differed by 0.01 e in the median, and by about 0.3 e at most, in perchlorates, where our DFT code's match a calculation with all the electrons."}, "notes": ["Sites are numbered by element in the order of the structure's list, and are given only where an element's atoms differ by 0.05 e or more.", "A Bader charge is not an oxidation state: in a salt it's usually smaller, and in an alloy it also counts how the atoms share the space.", "Our own script averages the atoms' charges, and gives any maximum of the density on a bond between two like atoms of a non-metal or metalloid to those atoms.", "Electrons between the atoms, as in an electride, count as an atom's unless the density has a maximum there.", "The values leave out spin–orbit coupling."], "values": {"mean_charges_e": {"Pt": -1.42, "Ge": -0.18, "Si": 0.27, "P": -0.82}, "charges_of_unlike_sites_e": {"Ge1": -0.2, "Ge2": -0.09, "Ge3": -0.1, "Ge4": -0.28, "Ge5": -0.29, "Ge6": -0.09, "Ge7": -0.29, "Ge8": -0.35, "Ge9": -0.29, "Ge10": -0.19, "Ge11": 0.15, "Ge12": -0.1, "Ge13": -0.19, "Si1": 0.1, "Si2": 0.08, "Si3": 0.58, "Si4": 0.75, "Si5": 0.29, "Si6": 0.1, "Si7": 0.08, "Si8": 0.09, "Si9": 0.28, "Si10": 0.27, "Si11": 0.19, "Si12": 0.08, "Si13": 0.28, "Si14": 0.11, "Si15": 0.02, "Si16": 1.06, "Si17": 0.17}, "mean_basin_volumes_Å3": {"Pt": 28.6, "Ge": 22.5, "Si": 19.1, "P": 23.8}}, "structure": {"cell": {"a": 5.52, "b": 3.885, "c": 31.268, "beta": 91.26}, "sites": [["Pt", "1a", -0.0013, 0, -0.0005], ["Ge", "1a", 0.0447, 0, 0.7551], ["Ge", "1a", -0.008, 0, 0.2545], ["Ge", "1a", 0.0248, 0, 0.5063], ["Ge", "1a", 0.2324, 0, 0.1894], ["Ge", "1a", 0.2643, 0, 0.4413], ["Ge", "1a", 0.3014, 0, 0.8198], ["Ge", "1a", 0.2954, 0, 0.6915], ["Ge", "1b", 0.4614, 0.5, 0.0659], ["Ge", "1b", 0.4899, 0.5, 0.3188], ["Ge", "1b", 0.5645, 0.5, 0.8186], ["Ge", "1b", 0.5543, 0.5, 0.9435], ["Ge", "1b", 0.7301, 0.5, 0.2539], ["Ge", "1b", 0.7616, 0.5, 0.5062], ["Si", "1a", -0.0018, 0, 0.3795], ["Si", "1a", 0.0311, 0, 0.6295], ["Si", "1a", 0.0595, 0, 0.8828], ["Si", "1a", 0.2032, 0, 0.0653], ["Si", "1a", 0.2385, 0, 0.3184], ["Si", "1a", 0.2794, 0, 0.5693], ["Si", "1a", 0.9667, 0, 0.1273], ["Si", "1b", 0.5233, 0.5, 0.5696], ["Si", "1b", 0.4837, 0.5, 0.1901], ["Si", "1b", 0.5161, 0.5, 0.442], ["Si", "1b", 0.5482, 0.5, 0.6921], ["Si", "1b", 0.7231, 0.5, 0.1292], ["Si", "1b", 0.794, 0.5, 0.7544], ["Si", "1b", 0.7559, 0.5, 0.3807], ["Si", "1b", 0.7866, 0.5, 0.6303], ["Si", "1b", 0.7712, 0.5, 0.0126], ["Si", "1b", 0.8157, 0.5, 0.8823], ["P", "1a", 0.2887, 0, 0.9439]], "relaxed_in": "r²SCAN", "starting_structure": "a calculated one from the Open Quantum Materials Database"}, "ground_state": {"method": "r²SCAN", "program": "our DFT code", "energy_above_hull_meV_per_atom": 50, "magnetic_order": "none"}, "run_times": {"this_property": ["Our DFT code, r²SCAN single point with Bader charges (32 atoms, 140 k-points): 98 s on 16 vCPUs (Intel Xeon)."]}}